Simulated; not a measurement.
{"formula": "SrSc2Ir9", "space_group": "R-3m", "property": "Bader charges", "method": {"name": "r²SCAN, with Bader's analysis of the density", "program": "our DFT code", "known_error": "In our tests on over 100 crystals, our DFT code's and VASP's mean charges of an element differed by 0.01 e in the median, and by about 0.3 e at most, in perchlorates, where our DFT code's match a calculation with all the electrons."}, "notes": ["Sites are numbered by element in the order of the structure's list, and are given only where an element's atoms differ by 0.05 e or more.", "A Bader charge is not an oxidation state: in a salt it's usually smaller, and in an alloy it also counts how the atoms share the space.", "Our own script averages the atoms' charges, and gives any maximum of the density on a bond between two like atoms of a non-metal or metalloid to those atoms.", "Electrons between the atoms, as in an electride, count as an atom's unless the density has a maximum there.", "The values leave out spin–orbit coupling."], "structure": {"cell": {"a": 5.264, "c": 25.651}, "sites": [["Sr", "3a", 0, 0, 0], ["Sc", "6c", 0, 0, 0.139], ["Ir", "3b", 0, 0, 0.5], ["Ir", "6c", 0, 0, 0.3344], ["Ir", "18h", 0.1646, 0.8354, 0.2486]], "relaxed_in": "r²SCAN", "starting_structure": "a calculated one from the Alexandria database"}, "values": {"mean_charges_e": {"Sr": 1.36, "Sc": 1.72, "Ir": -0.53}, "charges_of_unlike_sites_e": {"Ir1": -0.7, "Ir2": -0.26, "Ir3": -0.6}, "mean_basin_volumes_Å3": {"Sr": 15.3, "Sc": 10.9, "Ir": 18.7}}, "ground_state": {"method": "r²SCAN", "program": "our DFT code", "energy_above_hull_meV_per_atom": 97, "magnetic_order": "none"}, "run_times": {"this_property": ["Our DFT code, r²SCAN single point with Bader charges (12 atoms, 500 k-points): 53 s on 4 vCPUs (Intel Xeon)."]}}